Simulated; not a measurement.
{"formula": "MnVF6", "space_group": "P-1", "property": "magnetic ground state among collinear orders", "method": {"name": "r²SCAN+U (U = 1.7 eV on Mn and 1 eV on V)", "program": "dft", "known_error": "On oxides and halides with a U in our tests, it told rightly whether a magnet has a net moment or is an antiferromagnet in 158 of 184, missed measured ordered moments by 0.3 μB on average, and gave an order to 10 of 11 that really have none. Its competing phases and elements may have used any of our builds. Put on one zero, their energies agreed within 0.13 meV per atom in nine of ten, but about one magnetic run in fifty ended in another state."}, "notes": ["The moments are spins alone, and a site's is that within a sphere whose radius is about 0.4 of its atom's shortest bond.", "The crystal's structure is within 0.1 Å of space group R-3.", "In our tests on five chlorides and bromides, the gap in r²SCAN with a U was up to 1.5 eV too narrow. We have tested no fluoride, whose gap may be several eV too narrow."], "caution": "Some of these results are doubtful; see the notes after them.", "structure": {"cell": {"a": 5.118, "b": 5.134, "c": 5.472, "alpha": 62.54, "beta": 62.11, "gamma": 60.4}, "sites": [["Mn", "1a", 0, 0, 0], ["V", "1h", 0.5, 0.5, 0.5], ["F", "2i", 0.1451, 0.733, 0.7368], ["F", "2i", 0.2704, 0.6183, 0.2642], ["F", "2i", 0.3885, 0.1507, 0.7319]], "relaxed_in": "r²SCAN+U (U = 1.7 eV on Mn and 1 eV on V)", "starting_structure": "a calculated one from the Alexandria database"}, "values": {"magnetic_order": "antiferromagnetic", "kind_of_order_is_decided_in_this_method": true, "net_moment_μB_per_formula_unit": 0.0, "site_moments_μB": {"Mn": [4.21, -4.21], "V": [0.84, -0.84]}, "list_of_orders": [{"order": "the ground state's order (spins opposed in 1/3 of the Mn–V pairs at 3.76 Å and half of the Mn–Mn pairs at 5.13 Å)", "energy_meV_per_magnetic_atom": -1.3}, {"order": "parallel spins", "energy_meV_per_magnetic_atom": 0}, {"order": "spins opposed in 5/12 of the Mn–V pairs at 3.76 Å and 1/4 of the Mn–Mn pairs at 5.13 Å", "energy_meV_per_magnetic_atom": 2.7}, {"order": "Mn opposed to V (spins opposed in all of the Mn–V pairs at 3.76 Å and none of the Mn–Mn pairs at 5.13 Å)", "energy_meV_per_magnetic_atom": 14.8}]}, "ground_state": {"method": "r²SCAN+U", "program": "dft", "energy_above_hull_meV_per_atom": 0}, "notes_on_the_results": {"notes": ["By their coarse meshes of k-points, the list's energies can be several meV off.", "Spins are opposed in half of the Mn–V pairs at 3.75 Å and in none at 3.77 Å. The spins form alternating (011) layers, 3.7 Å apart. The pairs that F bridges at over 140° are Mn–F–V at 3.75 Å (144°), half opposed; and Mn–F–V at 3.77 Å (145°), all parallel.", "This is the lowest state found from 14 collinear starts. The list's distances and energies, per Mn or V atom, are from rougher runs with fewer k-points, on the structure relaxed from parallel spins. With the two compared states relaxed and with the full k-points, this state lies 1.9 meV per Mn or V atom below parallel spins. The list leaves out further states, from +5.1 up.", "The electrons with a U may settle in several states, and this is the lowest that a search found in this cell."]}}